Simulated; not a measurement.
{"formula": "CsAgPtBr6", "space_group": "P312", "property": "spin–orbit splittings at the band edges", "method": {"name": "r²SCAN with spin–orbit coupling", "program": "dft", "known_error": "In our tests on 11 semiconductors with no atom heavier than tellurium, r²SCAN's split-off energies were typically 5% under the measured ones (in Carrier and Wei, arXiv:cond-mat/0403409), while its gaps are usually too narrow, and its spin splittings have had only one test against measurement (Sakano et al., arXiv:1205.3005)."}, "notes": ["The bands, and so the gap, were made self-consistent with spin–orbit coupling, with no atom moved.", "Coordinates of k are in the reciprocal axes of the conventional cell.", "The remaining notes are on the crystal's structure and ground state.", "r²SCAN+rVV10 puts Cu's and Ag's filled d levels too high, so such a compound's gap is typically 1 to 2 eV too narrow, and can close."], "structure": {"cell": {"a": 6.97, "c": 7.847}, "sites": [["Cs", "1a", 0, 0, 0], ["Ag", "1d", "1/3", "2/3", 0.5], ["Pt", "1f", "2/3", "1/3", 0.5], ["Br", "6l", 0.382, 0.0386, 0.6837]], "relaxed_in": "r²SCAN+rVV10", "starting_structure": "a calculated one from the Alexandria database"}, "values": {"r²SCAN_gap_without_the_coupling_eV": 1.21, "r²SCAN_gap_with_the_coupling_eV": 1.2, "valence_top_at": "near k = (0.33, 0.33, 0.21)", "conduction_bottom_at": "near k = (0.67, −0.33, 0.08)", "valence_spin_splitting_meV": 12, "conduction_spin_splitting_meV": 9}, "ground_state": {"method": "r²SCAN+rVV10", "program": "dft", "energy_above_hull_meV_per_atom": 106, "magnetic_order": "none"}, "notes_on_the_results": {"notes": ["Without the coupling, neither edge is a threefold level that lies clear of the other bands, so no split-off energy is given.", "Spins at the valence edge: the band's two branches lie 12 meV apart, with their spins along [0 0 1]. The edge is a valley away from the k-points at which time reversal makes them meet, so it has no linear coefficient. Of such points the band comes nearest to the edge at Γ, 18 meV lower, near which its branches part by 2αk, with α of 0.08 eV Å along [0 0 1] and next to nothing across it.", "Spins at the conduction edge: the band's two branches lie 8.8 meV apart. The edge is a valley away from the k-points at which time reversal makes them meet, so it has no linear coefficient."]}, "run_times": {"this_property": ["r²SCAN single point, 2 runs (9 atoms): 14 s (48 k-points) and 27 s (150 k-points) on 4 vCPUs (Intel Xeon).", "r²SCAN single point with band energies, 3 runs (9 atoms, 48 k-points): from 27 s (bands at 14 k-points) to 29 s (bands at 35 k-points) on 4 vCPUs (Intel Xeon), summing to 84 s.", "r²SCAN+SOC single point with band energies (9 atoms, 48 k-points, with a search for the band edges over many further k-points): 28 s on 16 vCPUs (Intel Xeon).", "Together these used 16 vCPU-minutes."]}}